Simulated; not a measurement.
{"formula": "LaRh2B2C", "space_group": "I4/mmm", "property": "surface energy and work function", "of": {"face": "(1 0 1)", "termination": "half a plane of La, with Rh at 0.91 Å beneath it as cut"}, "method": {"name": "r²SCAN on a slab", "program": "dft", "known_error": "In our r²SCAN tests, work functions were 0.2 eV too low on average and up to 0.7 (37 faces of 16 crystals), and five elements' mean surface energies within 21% of measurement; compounds' are untested."}, "notes": ["The surface stress is rough: in our test on one face of a metal, it went from 0.8 to 1.9 N/m with the mesh and the thickness.", "The cut leaves half of one plane on each side, and a face that ends in a whole plane can have very different values.", "The cut breaks 18.7 La–Rh (3.23 Å), 9.3 La–C (2.75 Å), 9.3 La–La (3.89 Å), 9.3 Rh–B (2.22 Å) and 9.3 Rh–Rh (2.75 Å) bonds per nm², besides 23.4 La–B (3.13 to 3.65 Å) contacts, for the two new faces together.", "The slab is bare and stoichiometric. A learned potential (PET-OMat) chose its cut and starting positions, from which r²SCAN relaxed it. A reconstruction may have been missed, and no other thickness was tried."], "values": {"surface_energy_J_per_m2": 1.88, "work_function_eV": 2.7, "tensile_surface_stress_averaged_over_directions_N_per_m": 1.8, "outer_atoms_move_out_from_slab_middle_A": {"La": -0.26}}, "structure": {"cell": {"a": 3.885, "c": 10.307}, "sites": [["La", "2a", 0, 0, 0], ["Rh", "4d", 0, 0.5, 0.25], ["B", "4e", 0, 0, 0.3544], ["C", "2b", 0, 0, 0.5]], "relaxed_in": "r²SCAN", "starting_structure": "a calculated one from the Materials Project", "slab": {"atoms": 48, "thickness_A": 14.5, "surface_cell": {"a": 5.84, "b": 7.77, "gamma": 70.6}}}, "ground_state": {"method": "r²SCAN", "program": "dft", "energy_above_hull_meV_per_atom": 0, "magnetic_order": "none"}, "run_times": {"this_property": ["The learned potential PET-OMat, first guess at the structure, which DFT may not use (6 atoms): 8 s on 4 vCPUs (AMD EPYC).", "The learned potential PET-OMat, screening and relaxations of candidate slabs, 3 runs (at most 112 atoms): from 39 s (1 face) to 4.2 min (12 faces) on 16 vCPUs (AMD EPYC), summing to 5.7 min.", "r²SCAN relaxation in a fixed cell, 3 runs (cell with vacuum): from 20 s (18 atoms, 100 k-points, 6 steps) to 83 s (48 atoms, 35 k-points, 7 steps) on 16 vCPUs (AMD EPYC), summing to 2.3 min.", "r²SCAN single point, 4 runs: from 14 s (18 atoms, 196 k-points, cell with vacuum) to 72 s (48 atoms, 70 k-points, cell with vacuum) on 16 vCPUs (AMD EPYC), summing to 2.6 min.", "r²SCAN single point, 2 runs (6 atoms): 34 s (2,548 k-points) and 63 s (2,700 k-points) on 4 vCPUs (AMD EPYC).", "Together these used 2.9 vCPU-hours.", "These runs were for 3 cuts of its faces together."]}}